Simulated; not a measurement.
{"formula": "LiTlZrSe3", "space_group": "P2_1/m", "property": "spin–orbit splittings at the band edges", "method": {"name": "r²SCAN with spin–orbit coupling", "program": "dft", "known_error": "In our tests on 11 semiconductors with no atom heavier than tellurium, r²SCAN's split-off energies were typically 5% under the measured ones (in Carrier and Wei, arXiv:cond-mat/0403409), while its gaps are usually too narrow, and its spin splittings have had only one test against measurement (Sakano et al., arXiv:1205.3005)."}, "notes": ["The bands, and so the gap, were made self-consistent with spin–orbit coupling, with no atom moved.", "The crystal has an inversion, which with time reversal keeps every level twofold, so no band's spins are split.", "Coordinates of k are in the reciprocal axes of the conventional cell.", "The remaining notes are on the crystal's structure and ground state.", "Without spin–orbit coupling, a narrow gap in r²SCAN+rVV10 of a compound of Sb, Te, Hg or Tl can be too wide as well as too narrow."], "structure": {"cell": {"a": 8.693, "b": 3.936, "c": 9.276, "beta": 107.16}, "sites": [["Li", "2e", 0.0735, 0.25, 0.1027], ["Tl", "2e", 0.2131, 0.25, 0.7601], ["Zr", "2e", 0.6793, 0.25, 0.6551], ["Se", "2e", 0.1233, 0.25, 0.3814], ["Se", "2e", 0.5398, 0.25, 0.3452], ["Se", "2e", 0.7759, 0.25, 0.9491]], "relaxed_in": "r²SCAN+rVV10", "starting_structure": "a calculated one from the Alexandria database"}, "values": {"r²SCAN_gap_without_the_coupling_eV": 1.04, "r²SCAN_gap_with_the_coupling_eV": 1.0, "valence_top_at": "zone-boundary point k = (0.5, 0, −0.5)", "conduction_bottom_at": "near k = (0.29, 0, −0.17)", "valence_spin_splitting_meV": 0, "valence_spin_splitting_coefficient_α_eV_Å": 0, "conduction_spin_splitting_meV": 0, "conduction_spin_splitting_coefficient_α_eV_Å": 0}, "ground_state": {"method": "r²SCAN+rVV10", "program": "dft", "energy_above_hull_meV_per_atom": 40, "magnetic_order": "none"}, "notes_on_the_results": {"notes": ["Without the coupling, the valence edge at the zone-boundary point k = (0.5, 0, −0.5) has three levels within 529 meV. With it, the second pair of levels there lies 374 meV lower than the first, and the third 621 meV lower. The closest fit to one threefold level has a split-off energy of 276 meV. That doesn't count as a value, since levels so far apart may be unrelated, and fit by chance.", "Without the coupling, the conduction edge isn't a threefold level that lies clear of the other bands, so it gets no split-off energy."]}, "run_times": {"this_property": ["r²SCAN single point, 2 runs (12 atoms): 11 s (36 k-points) and 35 s (120 k-points) on 4 vCPUs (Intel Xeon).", "r²SCAN single point with band energies (12 atoms, 36 k-points, bands at 89 k-points): 12 s on 16 vCPUs (Intel Xeon).", "r²SCAN single point with band energies, 2 runs (12 atoms, 36 k-points): 12 s (bands at 10 k-points) and 29 s (bands at 49 k-points) on 4 vCPUs (Intel Xeon).", "r²SCAN+SOC single point with band energies (12 atoms, 36 k-points, with a search for the band edges over many further k-points): 10 s on 16 vCPUs (Intel Xeon).", "Together these used 12 vCPU-minutes."]}}